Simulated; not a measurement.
{"film": "amorphous Ga–Zn oxide (Ga:Zn = 1:5)", "defect": "one H in an oxygen vacancy", "method": "Plane-wave PAW DFT in VASP 6.6.1, with the potentials In_d, Ga_d_GW, Zn, O and H, at 450 eV, in a periodic amorphous cell of about 72 metal atoms, made self-consistent at the one k-point (¼, ¼, ¼). Each run begins with a rough one in PBEsol, which in a charged cell gives a BRMIX warning, as it starts from neutral atoms. Every run is a single point at a structure that r²SCAN relaxed in our DFT code, in a cell that a learned potential had quenched. A defect's structure is a minimum from a search about one site. It needn't be the lowest there, nor its charge the stable one. The cell has one defect for about 100 O, and a uniform background cancels any charge. Its O are matched to the perfect film's by the least movement, which also names any vacant site, and a distance from the defect is from the nearest of that site and its H. r²SCAN and LAK are meta-GGAs, and HSE06 is a screened hybrid. A shift is a core electron's binding energy, as XPS sees it, less its element's mean in the perfect cell. An initial-state shift has no hole, and is that of the depth of r²SCAN's 1s level, for the metals too. A shift with the hole comes from the cost in total energy of taking an electron from one atom's O 1s, In 3d, Ga 2p or Zn 2p shell and out of the cell, while the valence electrons relax, without spin, and the atoms and the other core electrons are held. That cost less the 1s level's depth is set against its mean over eight O, or two atoms of that metal, drawn at random from the perfect cell, and the difference is added to the initial-state shift. A defect's cell is aligned with the perfect one on the levels of the half of the atoms that lie furthest from the defect. The atoms described are any hydroxyl's O, the nearest metal to any H on metal and, where electrons are trapped, the nearby metal or pair of metals whose spheres gain most s electrons in r²SCAN. Beside an H, those must also match the metals that hold the electrons in our DFT code. If that leaves no O or no metal, the most changed one is added, which is that within 4 Å whose 1s level the defect moves most, up or down. In, Ga and Zn count as bonded to O within 2.65, 2.35 and 2.5 Å, and to H within 2.45, 2.2 and 2.25, and H to O within 1.3.", "film's_making": "The film is modelled by 7 cubic, periodic and stoichiometric cells of 150 atoms, with no surface and no hydrogen of their own. A learned potential cooled each from a melt, at 30 K/ps from 1,900 to 700 K, at no pressure. Most compositions were cooled more slowly, but those like this one then tend to crystallise. 1 more of this film's cells was dropped for beginning to crystallise. r²SCAN relaxed the cells to zero pressure, though a cube keeps a shear stress of about 1 GPa, and aged them: it put a vacancy (neutral, and +2) or a proton at each O, or a hydride beside each metal atom, relaxed, undid that and relaxed again, and kept any form that was over 0.04 eV lower with no O–O or metal–metal bond. A wider search can still find lower ones. A sputtered or ALD film isn't made so, and its structure may differ.", "known_errors": "An initial-state shift can have the wrong sign beside a defect: in our first 450 or so defects, r²SCAN's hole added 0.4 to 1.0 eV at a hydroxyl, and took 0.3 to 1.0 eV from a metal with trapped electrons, 0.2 ± 0.1 from a hydride's metal and 0.1 ± 0.2 from an O beside a vacancy. Beside a charged defect that was alone, with no free carriers, the shifts would be roughly 0.2 eV higher for each positive charge and lower for each negative one, which can be 100% of them, and that isn't added. The few drawn atoms leave the zero of the shifts with a hole unsure by about 0.04 eV, or 8% of a shift of 0.5 eV. In five defects' cells, a cutoff of 600 eV or four k-points moved r²SCAN's shifts by at most 0.01 eV, or 2% of their mean size. Between gases, such shifts were within about 5% of those of PySCF with all electrons, though each metal had only two or three gases. No larger cell was tried, and no second code has repeated a film.", "lab_check": "Against hydroxyls' measured O 1s shifts in eight crystalline hydroxides and oxyhydroxides, r²SCAN's were 14% (0.16 eV) off on average, mostly too small, which passes our bar of 25%. LAK's and HSE06's were 12% off. In amorphous InGaZnO₄, ZnGa₂O₄ and ZnAl₂O₄, seven separations of O 1s from a metal's line, less the same in that metal's own oxide, were 92% (0.23 eV) off in r²SCAN, which misses that bar, though the sources themselves scatter by 0.1 to 0.3 eV. The shifts of metal–metal bonds in GaSe and InSe had the right sign and were 33% too small, but are too few for a test. No shift at a vacancy or a hydride was checked.", "series": "XPS shifts: single H atoms in oxygen vacancies in amorphous Ga–Zn oxide (Ga:Zn = 1:5)", "cell": {"name": "cell 7, site 131", "atoms_with_no_defect": "Ga12 Zn60 O78", "side_Å": 12.29, "film's_density_g/cm³": 5.27}, "charge": "+1", "hydrogen_is": "H on metal", "metals_about_the_vacant_site_in_the_perfect_film": "GaZn3", "atoms_within_4_Å_of_the_defect_or_described_below,_by_their_numbers_in_this_cell,_xyz_in_Å": "the vacant site: 0.24 -0.68 0.55; H 149: 0.00 0.00 0.00; Ga 6: 1.26 0.75 0.67; Zn 17: -1.68 0.18 0.50; O 77: 1.22 0.63 2.49; Zn 51: 0.10 -3.14 -0.34; O 142: -0.46 -3.09 1.52; O 138: -0.20 -2.00 -1.93; O 115: -2.12 1.72 -0.70; Zn 63: 0.49 -2.30 2.86; O 111: 2.87 0.29 -0.13; O 102: -1.76 0.45 2.40; O 132: 1.64 2.54 0.24; O 129: 1.59 0.43 -2.67; Ga 4: -0.34 0.34 3.51; Ga 10: 0.23 -0.66 -3.13; O 126: -3.03 -1.14 0.17; O 97: 2.35 -2.26 2.50; Zn 67: -2.49 -2.85 1.01; O 145: -1.25 0.46 -3.26; Ga 7: -1.56 2.08 -2.45; Ga 2: 3.00 -3.18 1.04; O 125: 1.87 -4.02 -0.20; Ga 5: 3.15 2.06 -0.82; O 148: 0.14 -1.29 4.37; O 82: -1.91 -3.76 -0.67", "atoms": [{"line": "O 1s of atom 77", "is": "the most changed O within 4 Å", "neighbours_(and_how_many_O_each_metal_has)": "Ga at 1.82 Å (3 O), Ga at 1.88 Å (4 O), Zn at 2.05 Å (4 O)", "from_the_defect_Å": 2.54, "in_the_perfect_film": "Ga at 1.83 Å (4 O), Ga at 1.88 Å (4 O), Zn at 2.07 Å (5 O)", "moved_from_there_Å": 0.31, "initial-state_shift_in_r²SCAN_eV": 0.34, "of_which_the_change_from_the_perfect_film_eV": 0.46, "shift_with_the_hole_eV": {"r²SCAN": 0.56, "LAK": 0.62, "HSE06": 0.62}}, {"line": "Ga 2p of atom 6", "is": "the nearest metal to an H on metal", "neighbours": "O at 1.82, 1.87 and 1.89 Å; H at 1.61 Å; nearest metal Ga at 2.75 Å", "from_the_defect_Å": 1.61, "in_the_perfect_film": "O at 1.82, 1.83, 1.87 and 1.92 Å; nearest metal Ga at 2.78 Å", "moved_from_there_Å": 0.31, "initial-state_shift_in_r²SCAN_eV": 0.77, "of_which_the_change_from_the_perfect_film_eV": 0.56, "shift_with_the_hole_eV": {"r²SCAN": 0.68, "LAK": 0.66, "HSE06": 0.7}}], "other_atoms_within_4_Å": {"columns": "the atom (and its neighbours), its distance from the defect in Å, its initial-state shift in r²SCAN, and the change in that from the perfect film, in eV", "rows": ["Zn 17 (3 O and 1 H, was 4 O) 1.76 0.76 0.93", "Zn 51 (4 O) 2.62 0.62 0.26", "O 142 (Zn4) 2.69 0.26 0.30", "O 138 (Ga2Zn) 2.78 0.23 -0.06", "O 115 (Ga2Zn) 2.82 0.68 0.05", "Zn 63 (3 O, was 4 O) 2.83 0.74 0.44", "O 111 (Ga3) 2.89 0.24 -0.01", "O 102 (GaZn2) 2.95 0.05 0.33", "O 132 (Ga3) 3.03 0.41 0.12", "O 129 (GaZn2) 3.14 -0.24 -0.05", "Ga 4 (4 O) 3.18 -0.03 0.27", "Ga 10 (4 O) 3.21 -0.08 -0.08", "O 126 (Zn4) 3.24 0.04 0.25", "O 97 (Ga2Zn) 3.28 0.38 0.08", "Zn 67 (4 O) 3.51 0.22 0.30", "O 145 (Ga2Zn) 3.52 0.13 0.04", "Ga 7 (4 O) 3.57 0.11 0.01", "Ga 2 (4 O) 3.76 0.25 0.09", "O 125 (GaZn3) 3.79 0.95 0.16", "Ga 5 (4 O) 3.85 0.32 0.01", "O 148 (GaZn3, was GaZn2) 3.87 0.19 0.36", "O 82 (GaZn3) 3.95 0.12 0.25"]}, "initial-state_shifts_in_r²SCAN_of_the_cell's_77_O": {"mean_change_from_the_perfect_film_of_the_14_within_4_Å_eV": 0.16, "greatest_eV": {"here": 0.95, "at_the_same_sites_in_the_perfect_film": 0.79}, "number_over_+0.8_eV": {"here": 2, "at_the_same_sites_in_the_perfect_film": 0}}, "rough_addition_to_the_shifts_beside_the_defect_if_it_were_alone,_with_no_background_or_free_carriers,_as_a_point_charge_in_the_film's_calculated_static_permittivity_eV": 0.24, "mean_seconds_for_one_hole_on_16_vCPUs,_with_the_last_two_starting_from_r²SCAN's_orbitals": {"the start in PBEsol": 266, "r²SCAN": 310, "LAK": 379, "HSE06": 2540}, "run_times": ["r²SCAN ground state, with core levels and field gradients, in VASP, 2 runs (150 atoms): 424 to 501 s each on 16 vCPUs (AMD EPYC, Intel Xeon).", "single points with a core hole in r²SCAN, then LAK, then HSE06, in VASP, 2 runs (150 atoms): 3,253 to 3,743 s each on 16 vCPUs (AMD EPYC, Intel Xeon).", "LAK ground state, with core levels and field gradients, in VASP (150 atoms): 401 s on 16 vCPUs (AMD EPYC).", "HSE06 ground state, with core levels and field gradients, in VASP (150 atoms): 2,939 s on 16 vCPUs (Intel Xeon)."]}